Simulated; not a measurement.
{"formula": "In2Si2O7", "space_group": "C2/m", "property": "band gap", "method": {"name": "HSE06, without phonons or spin–orbit coupling, but for the values that name the coupling", "program": "dft"}, "notes": ["Coordinates of k are in the reciprocal axes of the conventional cell."], "structure": {"cell": {"a": 6.65, "b": 8.634, "c": 4.711, "beta": 102.82}, "sites": [["In", "4g", 0, 0.3078, 0], ["Si", "4i", 0.2201, 0, 0.4101], ["O", "2c", 0, 0, 0.5], ["O", "4i", 0.3897, 0, 0.7171], ["O", "8j", 0.2349, 0.1558, 0.2186]], "relaxed_in": "r²SCAN", "starting_structure": "a measured one from the Crystallography Open Database"}, "values": {"band_gap_eV": 4.72, "gap_type": "indirect", "valence_top_at": "zone-boundary point k = (0, 0, 0.5)", "conduction_bottom_at": "Γ", "least_direct_gap_eV": 4.79, "least_direct_gap_at": "Γ", "band_gap_with_spin_orbit_eV": 4.72}, "ground_state": {"method": "r²SCAN", "program": "dft", "energy_above_hull_meV_per_atom": 0, "band_gap_eV": 3.63, "magnetic_order": "none"}, "notes_on_the_results": {"notes": ["Spin–orbit coupling doesn't change the gap in r²SCAN on this structure, and so is taken not to change HSE06's."], "on_the_method": {"known_error": "In our tests on crystals other than halides to which it gave 4 to 6 eV, HSE06 missed 14 measured band gaps by 0.4 eV on average, nearly always too narrow, and 28 edges of absorption by as much, either way."}}, "run_times": {"this_property": ["HSE06 single point with band energies (11 atoms, 48 k-points, bands at 3 k-points): 31 s on 16 vCPUs (AMD EPYC).", "r²SCAN+SOC single point with band energies (11 atoms, 80 k-points, with a search for the band edges): 96 s on 16 vCPUs (AMD EPYC).", "Together these used 34 vCPU-minutes.", "Of these, the runs added for a study of the band edges with spin–orbit coupling used 26 vCPU-minutes."]}}